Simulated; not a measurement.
{"formula": "C11H8ClN3O", "space_group": "P-1", "property": "refractive index and optical absorption", "method": {"name": "r²SCAN+rVV10 by independent particles, moved to HSE06's gap, without excitons, local fields, phonons or spin–orbit coupling", "program": "dft", "known_error": "In our tests on three crystals of molecules or rare-gas atoms the refractive index was 6 to 9% too high, partly because their relaxed cells are denser than the measured ones."}, "notes": ["Local fields, which are strong in a molecule or a molecular ion, would lower the index most along its bonds, and can halve the birefringence, though they hardly changed a carbonate's.", "The onsets rest on HSE06's gap, which is too narrow in such crystals, and leave out excitons, which lower a real edge and so take back much of that error, or reverse it. In our two tests, that gap lay 0.3 and 0.4 eV above the measured edge of absorption.", "Coordinates of k are in the reciprocal axes of the conventional cell.", "The remaining notes are on the crystal's structure and ground state.", "In a crystal of molecules, the gap in r²SCAN+rVV10 was typically 35 to 45% narrower than by G₀W₀ in our tests."], "structure": {"cell": {"a": 7.142, "b": 7.105, "c": 9.595, "alpha": 95.46, "beta": 91.24, "gamma": 89.11}, "sites": [["C", "2i", 0.0161, 0.2667, 0.3922], ["C", "2i", 0.1221, 0.2836, 0.7738], ["C", "2i", 0.1559, 0.3038, 0.6323], ["C", "2i", 0.1639, 0.796, 0.6788], ["C", "2i", 0.1849, 0.7894, 0.8227], ["C", "2i", 0.2601, 0.3173, 0.8765], ["C", "2i", 0.3335, 0.3636, 0.598], ["C", "2i", 0.4368, 0.3718, 0.8394], ["C", "2i", 0.4575, 0.9104, 0.6697], ["C", "2i", 0.4719, 0.396, 0.7007], ["C", "2i", 0.4785, 0.9027, 0.8139], ["H", "2i", 0.0719, 0.7395, 0.8825], ["H", "2i", 0.1097, 0.7829, 0.4306], ["H", "2i", 0.2293, 0.2985, 0.9844], ["H", "2i", 0.3607, 0.3805, 0.4899], ["H", "2i", 0.3929, 0.052, 0.1315], ["H", "2i", 0.3906, 0.5598, 0.3276], ["H", "2i", 0.4303, 0.0389, 0.3908], ["H", "2i", 0.4536, 0.6086, 0.0812], ["O", "2i", 0.1477, 0.3172, 0.3255], ["N", "2i", 0.0136, 0.2613, 0.5337], ["N", "2i", 0.3001, 0.8577, 0.6019], ["N", "2i", 0.3423, 0.8433, 0.8909], ["Cl", "2i", 0.0968, 0.7885, 0.178]], "relaxed_in": "r²SCAN+rVV10", "starting_structure": "a measured one from the Crystallography Open Database"}, "values": {"refractive_index_at_long_wavelengths": 1.86, "electronic_permittivity": 3.45, "refractive_index_at_589_nm": 1.93, "refractive_index_at_589_nm_by_polarisation": {"at 23° from b": 1.54, "at 40° from c": 2.03, "at 44° from a": 2.16}, "birefringence_at_long_wavelengths": 0.528, "birefringence_at_589_nm": 0.619, "abbe_number": 15, "onset_of_direct_absorption_at_1_per_μm_eV": 3.45, "onset_above_band_gap_eV": 0.05, "onset_of_direct_absorption_at_10_per_μm_eV": 3.59, "direct_absorption_at_589_nm_per_μm": 0, "efficiency_of_an_ideal_solar_cell_0.5_μm_thick_by_direct_absorption_percent": 1.4}, "ground_state": {"method": "r²SCAN+rVV10", "program": "dft", "energy_above_hull_meV_per_atom": 288, "magnetic_order": "none"}, "notes_on_the_results": {"notes": ["Every transition is moved up by 0.77 eV, which makes the least direct gap 3.45 eV, as in HSE06. The band gap in HSE06 is 3.41 eV, and without phonons nothing is absorbed between the two.", "The transition across r²SCAN+rVV10's least direct gap, at a point near k = (0.02, 0.12, −0.15), is weak: its Kane energy 2|p|²/m is 0.11 eV, as a mean over polarisations. The first transition at that point whose mean Kane energy is 1 eV or more lies 1.40 eV higher.", "Some polarisation reaches 1 per μm at 3.45 eV, and at 3.64 eV all of them do, a spread of 0.19 eV. The first polarisation lies at 40° from b and the last at 25° from a, 84° apart.", "Up to 10 eV, the mean ε₂, smoothed by 0.1 eV, has 6 peaks, of which the lowest in energy and the most prominent are 2.2 at 3.7 eV, 3.0 at 4.5 eV, 3.8 at 5.2 eV and 3.8 at 5.9 eV.", "The remaining notes are on the crystal's structure and ground state.", "Its volume ends 5% smaller than in the measured structure from which it began. The calculation leaves out thermal and zero-point expansion."]}, "run_times": {"this_property": ["HSE06 single point with band energies (48 atoms, 24 k-points, bands at 6 k-points): 37 s on 32 vCPUs (Intel Xeon).", "r²SCAN+rVV10 single point with independent-particle optics (48 atoms, 36 k-points, 18-point k-mesh for the optics, 197 bands, k·p interpolation between the k-points): 48 s on 16 vCPUs (Intel Xeon).", "r²SCAN+rVV10 single point with independent-particle optics (48 atoms, 36 k-points, 1 k-point for the optics, 68 empty bands): 18 s on 16 vCPUs (AMD EPYC).", "Together these used 37 vCPU-minutes."]}}